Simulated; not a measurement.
{"formula": "CoMn2(PO4)3", "space_group": "P-1", "property": "band gap and magnetic moments under pressure", "method": {"name": "r²SCAN+U (U = 2.3 eV on Co and 1.7 eV on Mn), from cells of slightly less and more volume with the shape and atoms relaxed, at 0 K", "program": "dft", "known_error": "In our tests of r²SCAN on nine mostly stiff crystals without moments, the gap's dE/d ln V was on average 1.0 eV from the measured one and its dE/dP 7 meV per GPa, though a soft crystal's error per GPa can be many times that, and those tests say nothing of a magnet's slopes."}, "notes": ["The remaining notes are on the crystal's structure and ground state.", "In our tests on oxides, the gap in r²SCAN with a U missed measured ones by 0.5 eV on average, and was about as often too wide as too narrow.", "r²SCAN+U can choose the wrong magnetic order, or give one to a crystal that really has none.", "With a U, an order of the d orbitals can distort a crystal far more than it really does."], "caution": "Some of these results are doubtful; see the notes after them.", "values": {"gap_slope_with_pressure_meV_per_GPa": -4.1, "gap_slope_with_log_volume_eV": 0.59, "least_direct_gap_slope_with_log_volume_eV": 1.09, "log_moment_slope_with_log_volume": 0.26, "hydrostatic_bulk_modulus_GPa": 143}, "structure": {"cell": {"a": 8.214, "b": 8.401, "c": 8.422, "alpha": 118.94, "beta": 119.04, "gamma": 90.3}, "sites": [["Co", "1a", 0, 0, 0], ["Co", "1e", 0.5, 0.5, 0], ["Mn", "2i", 0.1381, 0.8545, 0.7119], ["Mn", "2i", 0.3584, 0.6424, 0.2843], ["P", "2i", 0.0474, 0.5451, 0.7972], ["P", "2i", 0.2498, 0.0378, 0.4963], ["P", "2i", 0.4601, 0.2552, 0.2192], ["O", "2i", 0.0263, 0.3929, 0.592], ["O", "2i", 0.0597, 0.7443, 0.8314], ["O", "2i", 0.0872, 0.0574, 0.3169], ["O", "2i", 0.1178, 0.4953, 0.1779], ["O", "2i", 0.1896, 0.0045, 0.6233], ["O", "2i", 0.2502, 0.5672, 0.9867], ["O", "2i", 0.2591, 0.1045, 0.0526], ["O", "2i", 0.3116, 0.8767, 0.3732], ["O", "2i", 0.3829, 0.8115, 0.8169], ["O", "2i", 0.4151, 0.2351, 0.6748], ["O", "2i", 0.4506, 0.4257, 0.1871], ["O", "2i", 0.4908, 0.6789, 0.5545]], "relaxed_in": "r²SCAN+U (U = 2.3 eV on Co and 1.7 eV on Mn)", "starting_structure": "a calculated one from the Materials Project"}, "ground_state": {"method": "r²SCAN+U", "program": "dft", "energy_above_hull_meV_per_atom": 34, "band_gap_eV": 0.84, "magnetic_order": "ferrimagnetic", "kind_of_order_is_decided_in_this_method": false}, "notes_on_the_results": {"notes": ["With 2% less and more volume (steps of 0.02 in ln V), and the shape and atoms relaxed, in the same magnetic order, the pressure changes by +3.03 and −2.71 GPa, which is a bulk modulus of 143 GPa. Each 1% of volume changes a by 0.29%, b by 0.28% and c by 0.39%, and the angles too.", "The r²SCAN+U gap changes by −15 meV when squeezed and by +8 meV when stretched, so dE/d ln V is 0.59 eV and dE/dP is −4.1 meV per GPa. The two sides differ, so that slope is rough.", "The least direct gap changes by −25 meV when squeezed and by +18 meV when stretched, so its dE/d ln V is 1.09 eV and its dE/dP is −7.6 meV per GPa.", "The integral of the spin density's size, which is 0.58 μB per atom, changes by −0.49% when squeezed and by +0.54% when stretched, so d ln m/d ln V is 0.26. The net moment doesn't change.", "A slope of under 1 eV in the volume is within the method's error, so even its sign is unsure.", "The remaining notes are on the crystal's structure and ground state.", "The crystal's relaxation began in space group R-3c with 36 atoms in the primitive cell, and didn't keep that symmetry.", "The magnetic order is undecided, since the lowest states are too close to rank with confidence."]}, "run_times": {"this_property": ["r²SCAN+U relaxation in a fixed cell, 9 runs (72 atoms, 60 k-points, spin-polarised): from 10 min to 29 min (both of those: 10 steps) on 16 vCPUs, summing to 2.7 h.", "r²SCAN+U single point, 3 runs (36 atoms, 5×5×5 k-mesh, spin-polarised): 1.7 to 4.7 min each on 16 vCPUs, summing to 8.4 min.", "r²SCAN+U single point with band energies, 3 runs (36 atoms, 5×5×5 k-mesh, bands at 51 k-points, spin-polarised): 2.3 to 5.4 min each on 16 vCPUs, summing to 10 min.", "Together these used 48 vCPU-hours."]}}